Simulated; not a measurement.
{"series": "Loss of py from MH3(py) as a neutral molecule, in the gas", "what_changes": "the central atom, M", "about": "These values are gathered from the members' own records, and the series may have further members that aren't given here. A pair of members is compared in the methods that have both. The methods disagree on it if two put it in opposite orders, each by more than any stated margin, and it's otherwise too close to tell if one is within that margin. Signs are counted likewise. A percentage is null where the mean size is within the margin. Agreement between methods doesn't show that they're right.", "quantities": [{"quantity": "the reaction's enthalpy at 298 K, in kJ/mol", "methods_and_checks": ["Single points, in Gaussian bases, on PBE0-D3(BJ) structures, with shared vibrational and spin–orbit terms. CCSD(T) is in a triple-zeta basis, with MP2's correction to quadruple zeta. A member may never have been made. The check that follows covers only the members that are marked as within it. On 25 measured binding enthalpies of neutral ligands (mostly CO on transition metals, and amines and ethers on group 13), ωB97M-V is off by a mean of 13 kJ/mol (12%), and misses the marks that were set beforehand."], "members": [{"member": "BH3(py)", "note": "It's within the check.", "ωB97M-V": 136.6, "PBE0-D3(BJ)": 152.2, "r²SCAN-D4": 150.8, "ωB97M(2)": 138.4, "CCSD(T)": 134.0}, {"member": "AlH3(py)", "note": "It's within the check.", "ωB97M-V": 124.2, "PBE0-D3(BJ)": 128.9, "r²SCAN-D4": 131.8, "ωB97M(2)": 124.9, "CCSD(T)": 125.2}, {"member": "GaH3(py)", "note": "It's within the check.", "ωB97M-V": 91.3, "PBE0-D3(BJ)": 94.8, "r²SCAN-D4": 99.9, "ωB97M(2)": 96.6, "CCSD(T)": 97.0}, {"member": "InH3(py)", "note": "It's within the check.", "ωB97M-V": 80.2, "PBE0-D3(BJ)": 80.0, "r²SCAN-D4": 83.9, "ωB97M(2)": 84.3, "CCSD(T)": 82.8}], "agreement": {"margin": 4.0, "all methods": {"on_each_member's_sign": {"agree": 4, "disagree": 0}, "on_each_pair's_order": {"agree": 6, "disagree": 0}}, "PBE0-D3(BJ) against ωB97M-V": {"on_each_member's_sign": {"agree": 4, "disagree": 0}, "on_each_pair's_order": {"agree": 6, "disagree": 0}, "mean_difference": 5.9, "mean_absolute_difference_as_percent_of_the_mean_size": 5.6, "mean_absolute_difference_in_changes_between_members_as_percent_of_their_mean_size": 24.0}, "r²SCAN-D4 against ωB97M-V": {"on_each_member's_sign": {"agree": 4, "disagree": 0}, "on_each_pair's_order": {"agree": 6, "disagree": 0}, "mean_difference": 8.53, "mean_absolute_difference_as_percent_of_the_mean_size": 7.9, "mean_absolute_difference_in_changes_between_members_as_percent_of_their_mean_size": 16.1}, "ωB97M(2) against ωB97M-V": {"on_each_member's_sign": {"agree": 4, "disagree": 0}, "on_each_pair's_order": {"agree": 6, "disagree": 0}, "mean_difference": 2.98, "mean_absolute_difference_as_percent_of_the_mean_size": 2.8, "mean_absolute_difference_in_changes_between_members_as_percent_of_their_mean_size": 8.0}, "CCSD(T) against ωB97M-V": {"on_each_member's_sign": {"agree": 4, "disagree": 0}, "on_each_pair's_order": {"agree": 6, "disagree": 0}, "mean_difference": 1.68, "mean_absolute_difference_as_percent_of_the_mean_size": 2.8, "mean_absolute_difference_in_changes_between_members_as_percent_of_their_mean_size": 13.1}}}, {"quantity": "the length of the bond that breaks, in Å", "methods_and_checks": ["Relaxed in PBE0-D3(BJ), in the DFT code. On 33 measured gas-phase bond lengths, PBE0-D3(BJ) is off by a mean of 0.009 Å (0.5%), and passes the marks that were set beforehand."], "members": [{"member": "BH3(py)", "PBE0-D3(BJ)": 1.596}, {"member": "AlH3(py)", "PBE0-D3(BJ)": 2.032}, {"member": "GaH3(py)", "PBE0-D3(BJ)": 2.117}, {"member": "InH3(py)", "PBE0-D3(BJ)": 2.36}]}]}